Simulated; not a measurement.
{"series": "Ions by the loss of X from CCl2X2, in the gas", "what_changes": "the ligand X", "about": "These values are gathered from the members' own records, and the series may have further members that aren't given here. A pair of members is compared in the methods that have both. The methods disagree on it if two put it in opposite orders, each by more than any stated margin, and it's otherwise too close to tell if one is within that margin. Signs are counted likewise. A percentage is null where the mean size is within the margin. Agreement between methods doesn't show that they're right.", "quantities": [{"quantity": "the threshold at 0 K of dissociative attachment, with the electron on what is lost, in eV", "methods_and_checks": ["A threshold is the least energy that an electron has to bring for the parts at rest, with no barrier or resonance calculated, and a negative one means that the step gives out energy. Single points in PySCF, in a triple-zeta basis with diffuse functions (quadruple zeta for CCSD(T)), on ωB97X-D3(BJ) structures, with a shared spin–orbit shift and, unless the value is vertical, zero-point energy. A member may never have been made. Each ion has the lowest form that any start reached. Other isomers weren't searched for, and may lie lower. Thresholds of attachment aren't checked against measurements."], "members": [{"member": "e⁻ + CH2Cl2 → CHCl2 + H⁻ (X = H)", "ωB97M-V": 3.28, "PBE0-D3(BJ)": 3.28, "r²SCAN-D4": 3.12, "B2GP-PLYP-D3(BJ)": 3.46, "CCSD(T)": 3.35}, {"member": "e⁻ + CF2Cl2 → CFCl2 + F⁻ (X = F)", "ωB97M-V": 1.61, "PBE0-D3(BJ)": 1.51, "r²SCAN-D4": 1.46, "B2GP-PLYP-D3(BJ)": 1.42, "CCSD(T)": 1.56}, {"member": "e⁻ + CCl2Br2 → CCl2Br + Br⁻ (X = Br)", "ωB97M-V": -1.03, "PBE0-D3(BJ)": -1.12, "r²SCAN-D4": -1.24, "B2GP-PLYP-D3(BJ)": -1.03, "CCSD(T)": -1.0}, {"member": "e⁻ + CCl2I2 → CCl2I + I⁻ (X = I)", "ωB97M-V": -1.38, "PBE0-D3(BJ)": -1.46, "r²SCAN-D4": -1.62, "B2GP-PLYP-D3(BJ)": -1.29, "CCSD(T)": -1.33}], "agreement": {"margin": 0.05, "all methods": {"on_each_member's_sign": {"agree": 4, "disagree": 0}, "on_each_pair's_order": {"agree": 6, "disagree": 0}}, "PBE0-D3(BJ) against ωB97M-V": {"on_each_member's_sign": {"agree": 4, "disagree": 0}, "on_each_pair's_order": {"agree": 6, "disagree": 0}, "mean_difference": -0.0675, "mean_absolute_difference_as_percent_of_the_mean_size": 3.7, "mean_absolute_difference_in_changes_between_members_as_percent_of_their_mean_size": 1.9}, "r²SCAN-D4 against ωB97M-V": {"on_each_member's_sign": {"agree": 4, "disagree": 0}, "on_each_pair's_order": {"agree": 6, "disagree": 0}, "mean_difference": -0.19, "mean_absolute_difference_as_percent_of_the_mean_size": 10.4, "mean_absolute_difference_in_changes_between_members_as_percent_of_their_mean_size": 1.9}, "B2GP-PLYP-D3(BJ) against ωB97M-V": {"on_each_member's_sign": {"agree": 4, "disagree": 0}, "on_each_pair's_order": {"agree": 6, "disagree": 0}, "mean_difference": 0.02, "mean_absolute_difference_as_percent_of_the_mean_size": 6.3, "mean_absolute_difference_in_changes_between_members_as_percent_of_their_mean_size": 7.2}, "CCSD(T) against ωB97M-V": {"on_each_member's_sign": {"agree": 4, "disagree": 0}, "on_each_pair's_order": {"agree": 6, "disagree": 0}, "mean_difference": 0.025, "mean_absolute_difference_as_percent_of_the_mean_size": 2.7, "mean_absolute_difference_in_changes_between_members_as_percent_of_their_mean_size": 2.3}}}, {"quantity": "the threshold at 0 K of dissociative ionisation, in eV", "methods_and_checks": ["A threshold is the least energy that an electron has to bring for the parts at rest, with no barrier or resonance calculated, and a negative one means that the step gives out energy. Single points in PySCF, in a triple-zeta basis with diffuse functions (quadruple zeta for CCSD(T)), on ωB97X-D3(BJ) structures, with a shared spin–orbit shift and, unless the value is vertical, zero-point energy. A member may never have been made. Each ion has the lowest form that any start reached. Other isomers weren't searched for, and may lie lower. The check that follows covers only the members that are marked as within it. On 16 measured thresholds of dissociative ionisation (of halomethanes, three hydrides and three carbonyls), ωB97M-V is off by a mean of 0.25 eV (2.1%), which passes the limit of 3% that was set beforehand, as do its trends."], "members": [{"member": "e⁻ + CF2Cl2 → CFCl2⁺ + F + 2 e⁻ (X = F)", "note": "It's within the check.", "ωB97M-V": 13.04, "PBE0-D3(BJ)": 12.96, "r²SCAN-D4": 12.97, "B2GP-PLYP-D3(BJ)": 12.95, "CCSD(T)": 13.11}, {"member": "e⁻ + CCl2Br2 → CCl2Br⁺ + Br + 2 e⁻ (X = Br)", "note": "It's within the check.", "ωB97M-V": 10.11, "PBE0-D3(BJ)": 10.13, "r²SCAN-D4": 10.04, "B2GP-PLYP-D3(BJ)": 10.12, "CCSD(T)": 10.24}, {"member": "e⁻ + CCl2I2 → CCl2I⁺ + I + 2 e⁻ (X = I)", "note": "It's within the check.", "ωB97M-V": 9.33, "PBE0-D3(BJ)": 9.34, "r²SCAN-D4": 9.18, "B2GP-PLYP-D3(BJ)": 9.37, "CCSD(T)": 9.42}], "agreement": {"margin": 0.05, "all methods": {"on_each_member's_sign": {"agree": 3, "disagree": 0}, "on_each_pair's_order": {"agree": 3, "disagree": 0}}, "PBE0-D3(BJ) against ωB97M-V": {"on_each_member's_sign": {"agree": 3, "disagree": 0}, "on_each_pair's_order": {"agree": 3, "disagree": 0}, "mean_difference": -0.0167, "mean_absolute_difference_as_percent_of_the_mean_size": 0.3, "mean_absolute_difference_in_changes_between_members_as_percent_of_their_mean_size": 2.7}, "r²SCAN-D4 against ωB97M-V": {"on_each_member's_sign": {"agree": 3, "disagree": 0}, "on_each_pair's_order": {"agree": 3, "disagree": 0}, "mean_difference": -0.0967, "mean_absolute_difference_as_percent_of_the_mean_size": 0.9, "mean_absolute_difference_in_changes_between_members_as_percent_of_their_mean_size": 2.2}, "B2GP-PLYP-D3(BJ) against ωB97M-V": {"on_each_member's_sign": {"agree": 3, "disagree": 0}, "on_each_pair's_order": {"agree": 3, "disagree": 0}, "mean_difference": -0.0133, "mean_absolute_difference_as_percent_of_the_mean_size": 0.4, "mean_absolute_difference_in_changes_between_members_as_percent_of_their_mean_size": 3.5}, "CCSD(T) against ωB97M-V": {"on_each_member's_sign": {"agree": 3, "disagree": 0}, "on_each_pair's_order": {"agree": 3, "disagree": 0}, "mean_difference": 0.0967, "mean_absolute_difference_as_percent_of_the_mean_size": 0.9, "mean_absolute_difference_in_changes_between_members_as_percent_of_their_mean_size": 1.6}}}, {"quantity": "the threshold at 0 K of dissociative attachment, with the electron on what remains, in eV", "methods_and_checks": ["A threshold is the least energy that an electron has to bring for the parts at rest, with no barrier or resonance calculated, and a negative one means that the step gives out energy. Single points in PySCF, in a triple-zeta basis with diffuse functions (quadruple zeta for CCSD(T)), on ωB97X-D3(BJ) structures, with a shared spin–orbit shift and, unless the value is vertical, zero-point energy. A member may never have been made. Each ion has the lowest form that any start reached. Other isomers weren't searched for, and may lie lower. Thresholds of attachment aren't checked against measurements."], "members": [{"member": "e⁻ + CF2Cl2 → CFCl2⁻ + F (X = F)", "ωB97M-V": 2.88, "PBE0-D3(BJ)": 2.89, "r²SCAN-D4": 2.82, "B2GP-PLYP-D3(BJ)": 2.82, "CCSD(T)": 2.82}, {"member": "e⁻ + CCl2Br2 → CCl2Br⁻ + Br (X = Br)", "ωB97M-V": 0.1, "PBE0-D3(BJ)": 0.2, "r²SCAN-D4": 0.05, "B2GP-PLYP-D3(BJ)": 0.16, "CCSD(T)": 0.07}, {"member": "e⁻ + CCl2I2 → CCl2I⁻ + I (X = I)", "ωB97M-V": -0.6, "PBE0-D3(BJ)": -0.51, "r²SCAN-D4": -0.73, "B2GP-PLYP-D3(BJ)": -0.48, "CCSD(T)": -0.63}], "agreement": {"margin": 0.05, "all methods": {"on_each_member's_sign": {"agree": 2, "disagree": 0, "too_close_to_tell": 1}, "on_each_pair's_order": {"agree": 3, "disagree": 0}}, "PBE0-D3(BJ) against ωB97M-V": {"on_each_member's_sign": {"agree": 3, "disagree": 0}, "on_each_pair's_order": {"agree": 3, "disagree": 0}, "mean_difference": 0.0667, "mean_absolute_difference_as_percent_of_the_mean_size": 5.6, "mean_absolute_difference_in_changes_between_members_as_percent_of_their_mean_size": 2.6}, "r²SCAN-D4 against ωB97M-V": {"on_each_member's_sign": {"agree": 2, "disagree": 0, "too_close_to_tell": 1}, "on_each_pair's_order": {"agree": 3, "disagree": 0}, "mean_difference": -0.08, "mean_absolute_difference_as_percent_of_the_mean_size": 6.7, "mean_absolute_difference_in_changes_between_members_as_percent_of_their_mean_size": 2.3}, "B2GP-PLYP-D3(BJ) against ωB97M-V": {"on_each_member's_sign": {"agree": 3, "disagree": 0}, "on_each_pair's_order": {"agree": 3, "disagree": 0}, "mean_difference": 0.04, "mean_absolute_difference_as_percent_of_the_mean_size": 6.7, "mean_absolute_difference_in_changes_between_members_as_percent_of_their_mean_size": 5.2}, "CCSD(T) against ωB97M-V": {"on_each_member's_sign": {"agree": 3, "disagree": 0}, "on_each_pair's_order": {"agree": 3, "disagree": 0}, "mean_difference": -0.04, "mean_absolute_difference_as_percent_of_the_mean_size": 3.4, "mean_absolute_difference_in_changes_between_members_as_percent_of_their_mean_size": 0.9}}}]}